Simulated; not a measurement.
{"formula": "MgBe2Te3", "space_group": "Cc", "property": "point defect", "of": {"defect": "Te vacancy", "site": ["Te", "4a", 0.3602, 0.233, 0.6262]}, "method": {"name": "r²SCAN+rVV10 supercell at one k-point, searched from several starting structures in PBEsol, corrected for its size, and set against HSE06's band edges", "program": "VASP 6.6.1, with our DFT code for the band edges and the permittivity, and pydefect 0.10.1 for the correction", "known_error": "Seven anion vacancies' levels were 0.6 eV from measured ones on average; formation energies were 0.5 eV off for Schottky and Frenkel pairs, nearly all in halides, and a like calculation of neutral oxygen vacancies was 0.8 eV off."}, "notes": ["Charges from +2 to −4 were calculated, in a supercell of 48 atoms whose images lie 11.0 Å apart. There, at one mean-value k-point, away from Γ, VASP relaxed 25 defect structures with PBEsol, and then, with r²SCAN+rVV10, the best at each charge that the defect held. A relaxation stops, often at its first step in the second functional, once it is predicted to gain under 4 meV more in the first or 8 meV in the second, and that gain is counted. One that runs out of steps may have up to 50 meV left. The size correction (after Kumagai and Oba) uses a static permittivity of 8.2 to 8.3 by axis. Of three sites it is on the one that is lowest at a charge of +2, by 0.08 and 0.10 eV in PBEsol. Its other charges were started only there, and on another site its levels may differ.", "The remaining notes are on the crystal's structure and ground state.", "The gap in r²SCAN+rVV10 is typically 20 to 30% too narrow, by our tests.", "With spin–orbit coupling a gap in r²SCAN+rVV10 is usually too narrow, so it needn't be nearer the real one than the gap without."], "caution": "Some of these results are doubtful; see the notes after them.", "structure": {"cell": {"a": 7.219, "b": 12.614, "c": 7.152, "beta": 108.58}, "sites": [["Mg", "4a", 0, 0.0862, 0], ["Be", "4a", 0.0011, 0.4165, 0.9937], ["Be", "4a", 0.497, 0.2427, 0.9929], ["Te", "4a", 0.3554, 0.3986, 0.0976], ["Te", "4a", 0.3602, 0.233, 0.6262], ["Te", "4a", 0.4034, 0.08, 0.1295]], "relaxed_in": "r²SCAN+rVV10", "starting_structure": "a calculated one from the Alexandria database"}, "values": {"host_band_gap_eV": 2.76, "stable_charges": [2, 1, 0, -1, -2], "further_charges_may_be_stable": true, "transition_levels": [{"charges": "+2/+1", "above_valence_band_eV": 1.22, "below_conduction_band_eV": 1.54}, {"charges": "+1/0", "above_valence_band_eV": 1.35, "below_conduction_band_eV": 1.41}, {"charges": "0/-1", "above_valence_band_eV": 2.38, "below_conduction_band_eV": 0.38}, {"charges": "-1/-2", "above_valence_band_eV": 2.44, "below_conduction_band_eV": 0.32}], "formation_energy_with_fermi_level_at_valence_band_top_eV": {"+2": 0.74, "+1": 1.96, "0": 3.31, "-1": 5.69, "-2": 8.13, "-3": 11.29}, "formation_energy_with_fermi_level_in_mid_gap_eV": 3.31, "growth_for_these_energies": {"favours_the_defect": "most", "chemical_potentials_from_elements_at_0_K_eV": {"Te": -0.92}, "in_equilibrium_with": ["the phases into which the crystal would decompose, in its place", "elemental Be", "solid BeTe from the Materials Project"]}, "opposite_growth": {"chemical_potentials_from_elements_at_0_K_eV": {"Te": -0.09}, "in_equilibrium_with": ["the phases into which the crystal would decompose, in its place", "solid MgTe from the Materials Project", "solid MgTe₂ from the Materials Project"], "adds_to_formation_energy_eV": 0.83}, "unpaired_electrons": {"+2": 0, "+1": 1, "0": 0, "-1": 1, "-2": 0}, "capture_of_a_carrier": {"charge_before": 1, "captures": "electron", "zero_phonon_line_eV": 1.41, "relaxation_energy_eV": 0.69, "mean_phonon_energy_meV": 20, "huang_rhys_factor": 34.8, "classical_barrier_to_nonradiative_capture_eV": 0.18, "emission_peak_if_radiative_eV": 0.71, "emission_width_at_300_K_eV": 0.46}}, "ground_state": {"method": "r²SCAN+rVV10", "program": "our DFT code", "energy_above_hull_meV_per_atom": 45, "magnetic_order": "none"}, "notes_on_the_results": {"notes": ["Aligned by the mean electrostatic potential, HSE06's valence-band top lies 0.28 eV below r²SCAN+rVV10's, and its conduction-band bottom 0.11 eV above r²SCAN+rVV10's, whose gap is 2.37 eV with the supercell's settings. These values leave out spin–orbit coupling, which narrows the ground state's gap by 0.26 eV. Unless it is said below, a deep level stays put while those edges move, so its depth changes by that edge's shift.", "At a charge of +2, its 3 nearest Be (at first 2.47 to 2.51 Å away) move about 0.65 Å outwards, and its nearest Mg (at first 2.76 Å away) moves about 0.4 Å outwards. At a charge of +1, with one unpaired electron and 43% of the atoms' spin on one Mg and one Be, its 3 nearest Be (at first 2.47 to 2.51 Å away) move about 0.5 Å outwards, and its nearest Mg (at first 2.76 Å away) moves about 0.5 Å inwards. At a charge of 0, one Mg atom nearby moves 1.1 Å towards the site, and then has 2 Be at 2.92 to 3.54 Å and 3 Te at 3.00 to 3.21 Å. At a charge of −1, with one unpaired electron and 62% of the atoms' spin on two Be, one Mg atom nearby moves 1.8 Å towards the site, and then has 2 Be at 2.72 to 2.78 Å and 1 Te at 3.26 Å. At a charge of −2, one Mg atom nearby moves 1.6 Å towards the site, and then has 3 Be at 2.66 to 3.08 Å and 1 Te at 3.12 Å.", "These energies put the crystal 45 meV per atom above its competing phases of other formulas, so it is taken as level with them, which narrows the chemical potentials' range or fixes them.", "At a charge of +1 the defect can capture an electron from the conduction-band bottom, which frees 1.41 eV. The atoms then move, by 5.1 amu^½ Å in mass-weighted distance, and give 0.69 eV to phonons, so the emission peaks at 0.71 eV. Of that relaxation, 0.07 eV is the correction for the cell's size, mostly for the ions' polarisation beyond it. The motion and its forces are only those within the cell. By the forces that set off that motion, the phonons' mean energy is 20 meV, and so the Huang–Rhys factor is 35. That makes the band 0.28 eV wide at half its height in the cold, and 0.46 eV at 300 K. The two states' parabolas cross 0.18 eV up, which is the classical barrier to capture without light. Any error in HSE06's gap passes into these energies. Stiff modes rule the phonons' mean energy, so the Huang–Rhys factor is a lower bound. In our tests in GaN, this method's emission peaks were 0.15 to 0.9 eV too low.", "A separate search, for the crystal's doping limits, found this defect lower, with a formation energy at the valence-band top of 5.10 eV at a charge of −1 and 7.96 eV at −2, though perhaps on another site. So a stable charge or a level may be missing or wrong here.", "With the Fermi level at the valence-band top, the formation energy is 15.01 eV at a charge of −4. By these runs that charge is never stable, and in a larger cell the defect may not keep it.", "The size correction reaches 2.6 eV, so the energy at a charge of −3 is less sure. The charges +1 and −1 are stable by 0.07 eV at most, which is within this method's error, so they may not all be stable. Only the nearest neighbours are listed, so longer bonds may be left out. HSE06 often makes so wide a gap too narrow, by a few tenths of an eV or, in the widest, by over 2 eV, so levels may lie further from one edge or both than is given, and one just inside the true gap may be missed. The edges' error also passes into the formation energies of charged states, and of those with a shallow or localised carrier."]}, "run_times": {"this_property": ["Our DFT code, r²SCAN single point, 2 runs (12 atoms): 15 s (36 k-points) and 30 s (135 k-points) on 4 vCPUs (AMD EPYC).", "Our DFT code, r²SCAN single point with band energies (12 atoms, 36 k-points, bands at 79 k-points): 15 s on 16 vCPUs (AMD EPYC).", "Our DFT code, r²SCAN single point with band energies, 2 runs (12 atoms, 36 k-points): 17 s (bands at 8 k-points) and 21 s (bands at 20 k-points) on 4 vCPUs (AMD EPYC).", "Our DFT code, HSE06 single point with band energies (12 atoms, 36 k-points, bands at 1 k-point): 4.2 min on 16 vCPUs (Intel Xeon).", "Our DFT code, r²SCAN single point with band energies (12 atoms, 4×4×4 k-mesh, bands at 4 k-points): 16 s on 4 vCPUs (Intel Xeon 6975P-C).", "Our DFT code, r²SCAN DFPT Γ-point phonons, permittivity and Born charges with their ground state (12 atoms, 60 k-points, further k-points of its own for the field's response): 6.7 min on 4 vCPUs (Intel Xeon Platinum 8488C).", "pydefect, finite-size charge corrections, 28 runs: 1 to 3 s each on 4 vCPUs (AMD EPYC), summing to 55 s.", "Its runs, timed or not, include those on the perfect crystal, and any on an element, but not those behind its hull of competing phases."]}}